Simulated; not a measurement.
{"formula": "YbTe", "space_group": "Fm-3m", "property": "the thermal expansion, the Grüneisen parameter, and the volume and bulk modulus when warm", "method": {"name": "quasi-harmonic phonons, starting from the crystal as relaxed in r²SCAN+rVV10", "program": "The DFT code; the learned potential PET-OMat", "settings": {"functional": "PBEsol", "axes": false}, "run_in": "PBEsol", "by_quantity": ["bulk modulus: PBEsol, Reuss's bound at 300 K, on the crystal relaxed again in that", "Grüneisen parameter, linear thermal expansion: PBEsol, quasi-harmonic to first order, at 300 K, on the crystal relaxed again in that", "heat capacity: PBEsol, quasi-harmonic to first order, at constant pressure, with the electrons' part, if any, at 300 K, on the crystal relaxed again in that", "mean linear thermal expansion: PBEsol, quasi-harmonic to first order, on the crystal relaxed again in that"], "in_general": "Phonons at a few wavevectors are calculated with the crystal pulled and pushed, after relaxing it in the chosen functional. Grüneisen's relation gives the expansion, at the volume of 0 K. Further anharmonicity and magnetic disorder are left out. For 50 simple crystals at 300 K, PBEsol and r²SCAN were typically 5–10% off measurement, and one time in ten a quarter off (Adachi, 2009; Corruccini and Gniewek, 1961; others). The DFT code gives the forces and stresses. Our own scripts take the compliance and the phonons by finite differences, and sum over the modes. Learned potentials, on structures that they relaxed, usually guide the choice of wavevectors and swelling.", "caveats": ["Learned potentials only chose its wavevectors and screened its stability.", "Here the full approximation takes each frequency as a straight line in the strain. In our test on seven cubic crystals, a fifth to a third of its rise over the first-order value came from that simplification.", "This first-order formula was chosen here over the full quasi-harmonic one because it matched measured expansions better, and this crystal may have been among those compared."]}, "values": {"mean_linear_thermal_expansion_at_300_K_by_PBEsol_in_10⁻⁶/K": 15.5, "mean_linear_thermal_expansion_from_300_to_1000_K_by_PBEsol_in_10⁻⁶/K": 15.5, "mean_Grüneisen_parameter_at_300_K_by_PBEsol": 1.46, "thermal_pressure_coefficient_at_300_K_by_PBEsol_in_MPa/K": 2.06, "Reuss_bulk_modulus_at_300_K_by_PBEsol_in_GPa": "42.6 (and 45.0 at 0 K without vibrations)", "heat_capacity_at_constant_pressure_at_300_K_by_PBEsol_in_J/(K·mol_of_atoms)": 25.5, "volume_at_300_K_with_vibrations_by_PBEsol_in_Å³_per_atom": "29.64 (and 29.21 without them)", "mean_linear_thermal_expansion_at_300_K_in_the_full_quasi-harmonic_approximation_by_PBEsol_in_10⁻⁶/K": 16.9, "share_of_the_positive_part_of_the_expansion_at_300_K_that_modes_with_a_negative_Grüneisen_parameter_cancel_by_PBEsol_in_%": 0}, "structure": {"cell": {"a": 6.226}, "sites": [["Yb", "4a", 0, 0, 0], ["Te", "4b", 0.5, 0.5, 0.5]], "relaxed_in": "r²SCAN+rVV10", "starting_structure": "a measured one from the Crystallography Open Database"}, "notes_on_the_results": {"notes": ["Thermal expansion, quasi-harmonic to first order, in the DFT code with PBEsol, after relaxing the crystal again in that method, to 29.21 Å³ per atom. The phonons are frozen waves at 5 special wavevectors, in supercells of up to 8 atoms, with the crystal pulled and pushed by up to 0.8%. The wavevectors were chosen by the learned potential PET-OMat, which gives 12.5 × 10⁻⁶/K for the mean coefficient, on a structure that the potential relaxed and DFT didn't. In our tests such a set typically missed a denser one's mean coefficient by 1%, and one time in ten by 4%.", "At 300 K the mean linear coefficient is 15.5 × 10⁻⁶/K. The mean coefficient is 13.2 at 100 K, 15.1 at 200 K, 15.6 at 400 K, 15.6 at 500 K, 15.5 at 700 K and 15.4 at 1000 K, and averages 15.5 from 300 to 1000 K. By 1300 K its mean length has changed by over 1.7%, beyond which this first-order theory isn't trusted. At face value, and if the crystal stays solid, it gives 15.2 at 1300 K. The modes and the stiffness are kept as at 0 K, so a real crystal's coefficient usually rises further when hot.", "At 300 K the coefficient is the mean Grüneisen parameter, 1.46, times the heat capacity, 1.42 J/(K cm³), over three times the bulk modulus, 44.4 GPa by Reuss's bound, all at the volume that zero-point motion gives at 0 K. The first two multiply to the thermal pressure coefficient, by which the pressure rises at fixed volume: 2.06 MPa/K. The full quasi-harmonic approximation, which lets the crystal soften as it swells, gives 16.9 × 10⁻⁶/K, which is no surer. Here the full approximation takes each frequency as a straight line in the strain. In our test on seven cubic crystals, a fifth to a third of its rise over the first-order value came from that simplification.", "The lowest third of the modes, at 55 cm⁻¹ on average and with 69% of their kinetic energy on Yb, have a Grüneisen parameter of 0.93, and add 3.3 × 10⁻⁶/K to the mean coefficient. For the middle third (99 cm⁻¹, 50% on Yb) those are 1.65 and 5.7, and for the highest (127 cm⁻¹, 69% on Te) 1.95 and 6.7. In our test, a finer set of wavevectors typically moved such a parameter by under 0.1, but by up to 0.4, and a frequency by up to 6%. The electrons add −0.2 × 10⁻⁶/K to the mean coefficient. No mode at these wavevectors has a negative Grüneisen parameter.", "Zero-point motion changes the static crystal's volume by +0.35%, and warming to 300 K by a further +1.11%, which makes 29.64 Å³ per atom. That takes the bulk modulus from the static crystal's 45.0 GPa to 42.6. The heat capacity at 300 K is 25.0 J/(K·mol of atoms) at constant volume, and 25.5 at constant pressure. Of each, 0.5 is the electrons'.", "The calculated modes' frequencies follow, in cm⁻¹ at the volume of 0 K, with each one's Grüneisen parameter under an even pressure in brackets. At q = (1/4, 1/4, 1/4), which stands for 12.5% of the zone: 2 × 50 (1.88), 62 (1.30), 2 × 119 (1.99), 131 (1.54). At q = (1/2, 0, 0), which stands for 12.5% of the zone: 2 × 33 (0.15), 84 (2.01), 116 (1.40), 2 × 127 (2.07). At q = (3/4, 1/4, 1/4), which stands for 37.5% of the zone: 61 (1.44), 65 (1.30), 75 (0.86), 119 (2.01), 124 (1.98), 129 (1.76). At q = (1/2, 1/2, 0), which stands for 25.0% of the zone: 45 (0.03), 79 (2.16), 95 (1.59), 107 (1.78), 119 (1.41), 130 (2.05). At W, which stands for 12.5% of the zone: 2 × 51 (0.19), 89 (1.82), 114 (1.62), 2 × 132 (2.04). Here q is in the reciprocal axes of the conventional cell.", "In DFT the crystal is stable at the wavevectors that were calculated, near the volume that zero-point motion gives it, and hasn't been tested elsewhere. The electrons are smeared by 0.25 eV, which can hide an instability that comes from states near the Fermi level. The crystal is stable throughout the zone in the learned potential PET-OMat, on a structure that the potential relaxed and DFT didn't. Left out are defects, melting and other changes of phase, and any anharmonicity beyond the modes' shift with strain. Yb keeps one valence at every temperature here, though in some real metals that changes, and the volume with it."], "on_the_method": {"caveats": ["The wavevectors were chosen by the learned potential PET-OMat, which gives 12.5 × 10⁻⁶/K for the mean coefficient, on a structure that the potential relaxed and DFT didn't. In our tests such a set typically missed a denser one's mean coefficient by 1%, and one time in ten by 4%.", "For the middle third (99 cm⁻¹, 50% on Yb) those are 1.65 and 5.7, and for the highest (127 cm⁻¹, 69% on Te) 1.95 and 6.7. In our test, a finer set of wavevectors typically moved such a parameter by under 0.1, but by up to 0.4, and a frequency by up to 6%."]}}, "run_times": {"this_calculation": ["PBEsol single point, 19 runs: from 1 s (2 atoms, 5×5×5 k-mesh) to 80 s (8 atoms, 120 k-points) on 4 vCPUs (Intel Xeon), summing to 8.7 min.", "PBEsol relaxation, 2 runs (2 atoms, 4 steps): 5 s (12×12×12 k-mesh) and 8 s (15×15×15 k-mesh) on 4 vCPUs (Intel Xeon).", "The learned potential PET-OMat, relaxation, and quasi-harmonic phonons in supercells (2-atom unit cell): 30 s on 4 vCPUs (AMD EPYC).", "Together these used 38 vCPU-minutes."]}}